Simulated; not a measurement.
{"formula": "Sc2HfGe2", "space_group": "P4/mbm", "property": "relaxed structure and formation energy", "method": {"name": "r²SCAN", "program": "dft", "known_error": "On alloys and other crystals with few anions or none in our tests, it missed measured formation enthalpies by 0.05 eV per atom and volumes by 1.5% on average. Its competing phases and elements may have used any of our builds. Put on one zero, their energies agreed within 0.13 meV per atom in nine of ten, but about one magnetic run in fifty ended in another state."}, "notes": ["A learned potential took the relaxation's first steps, and DFT finished it. No distortion of lower symmetry was looked for, except any that an order of spins or orbitals brings, so the crystal may be unstable against one.", "The values with spin–orbit coupling rest on a further run, with no atom moved. All the others leave it out.", "The hull is built from a list of measured and predicted phases of these elements, in the same method. Most of those were relaxed by a learned potential and then loosely by DFT, which in a few left the potential's cell as it was.", "In our tests the cohesive energies of 22 transition metals missed by 0.4 eV per atom on average, and a compound carries its elements' errors in proportion.", "The states at the Fermi level are averaged over about 0.1 eV.", "The formation energy is relative to hcp Sc (ferromagnetic in r²SCAN, unlike the real metal; the moments lower that metal by about 40 meV per Sc atom), hcp Hf and diamond Ge.", "Our list of phases has no other structure of this formula, so none was compared."], "structure": {"cell": {"a": 7.135, "c": 3.868}, "sites": [["Sc", "4g", 0.1681, 0.6681, 0], ["Hf", "2b", 0, 0, 0.5], ["Ge", "4h", 0.3641, 0.8641, 0.5]], "relaxed_in": "r²SCAN", "before_relaxation": {"source": "a calculated one from the Alexandria database", "space_group": "P4/mbm", "cell": {"a": 7.193, "c": 3.821}, "sites": [["Sc", "4g", 0.1688, 0.6688, 0], ["Hf", "2b", 0, 0, 0.5], ["Ge", "4h", 0.3651, 0.8651, 0.5]]}}, "values": {"formation_energy_eV_per_atom": -0.772, "energy_above_hull_meV_per_atom": 96, "cohesive_energy_eV_per_atom": 5.21, "band_gap_eV": 0.0, "states_at_fermi_level_per_eV_per_atom": 0.84, "unenhanced_sommerfeld_coefficient_mJ_per_K2_per_mol_of_atoms": 1.97, "density_g_per_cm3": 6.98, "volume_Å3_per_atom": 19.69, "magnetic_order": "none", "formation_energy_with_spin_orbit_eV_per_atom": -0.773, "band_gap_with_spin_orbit_eV": 0.0, "states_at_fermi_level_with_spin_orbit_per_eV_per_atom": 0.83, "dimensions_of_bonding": 3, "is_polar": false, "nearest_neighbours_Å": {"Ge–Ge": 2.74, "Hf–Ge": 2.77, "Sc–Ge": 2.77}, "neighbours": {"Sc": "6 Ge (2 at 2.77 and 4 at 2.92 Å), 4 Hf at 3.28 Å and 1 Sc at 3.39 Å", "Hf": "4 Ge at 2.77 Å and 8 Sc at 3.28 Å [distorted cuboctahedron]", "Ge": "1 Ge at 2.74 Å, 6 Sc (2 at 2.77 and 4 at 2.92 Å) and 2 Hf at 2.77 Å"}, "shortest_distances_of_other_pairs_Å": {"Hf–Hf": 3.87}, "lowest_mixture_of_other_formulas": [{"formula": "Sc5Ge3", "space_group": "P6_3/mcm", "share_of_atoms": 0.356, "formation_energy_eV_per_atom": -0.919, "structure_is_from": "the Materials Project"}, {"formula": "Hf3Ge2", "space_group": "P4/mbm", "share_of_atoms": 0.333, "formation_energy_eV_per_atom": -0.759, "structure_is_from": "the Materials Project"}, {"formula": "Sc4Ge3", "space_group": "I-43d", "share_of_atoms": 0.311, "formation_energy_eV_per_atom": -0.928, "structure_is_from": "OQMD"}], "energy_above_that_mixture_meV_per_atom": 96}, "notes_on_the_results": {"notes": ["No lower state came from starting with parallel or opposed spins. The first, coarse run had moments, which died in the relaxation."]}, "run_times": {"relaxation_and_ground_state": ["The learned potential PET-MAD, first guess at the structure, which DFT may not use (10 atoms): 14 s on 4 vCPUs (AMD EPYC).", "r²SCAN single point, 9 runs (10 atoms): from 7 s (160 k-points, light settings) to 23 s (160 k-points, spin-polarised, light settings) on 4 vCPUs (AMD EPYC), summing to 2.2 min.", "r²SCAN single point, 7 runs (spin-polarised, light settings): from 10 s (20 atoms, 96 k-points) to 18 s (10 atoms, 160 k-points) on 16 vCPUs (AMD EPYC), summing to 97 s.", "r²SCAN relaxation, 2 runs (10 atoms, 192 k-points, spin-polarised, 6 steps): 13 to 15 s each on 16 vCPUs (AMD EPYC).", "r²SCAN single point with band energies (10 atoms, 216 k-points, bands at 138 k-points): 9 s on 16 vCPUs (AMD EPYC).", "r²SCAN single point with density of states (10 atoms, 108 k-points, 864-point k-mesh for the density of states): 57 s on 4 vCPUs (Intel Xeon).", "r²SCAN+SOC single point with density of states (10 atoms, 108 k-points, 864-point k-mesh for the density of states): 23 s on 16 vCPUs (AMD EPYC).", "Together these used 56 vCPU-minutes."]}}